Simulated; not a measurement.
{"formula": "Sr2MnTeO6", "space_group": "I4/m", "property": "effective masses", "method": {"name": "r²SCAN+U without spin–orbit coupling or phonons, as the bare bands' conductivity masses, averaged over each edge's carriers at 300 K", "program": "The DFT code and BoltzTraP2 26.3.1", "known_error": "We have no test on magnets, whose masses depend strongly on the functional and the U."}, "notes": ["A carrier's mass is the harmonic mean over directions.", "The distance to the next band is the least at one k-point, among the states within 0.1 eV of the edge.", "The moments are held in their order, which a real crystal may have lost at 300 K. Another order, even of nearly the same energy, can halve or double a heavy mass.", "Values are capped at 50 mₑ. A heavier mass is only rough, and the interpolation's noise can make it far too light.", "These masses can depend strongly on the U, and with the same U two codes differed by a quarter in one of our tests. Real carriers in such a crystal may hop as small polarons, which are left out.", "The remaining notes are on the crystal's structure and ground state.", "In our tests on oxides of divalent Mn or Ni, the gap in r²SCAN with a U was mostly too narrow, by up to 1.8 eV.", "r²SCAN+U can choose the wrong magnetic order, or give one to a crystal that really has none."], "values": {"electron_mass_mₑ": 0.44, "electron_masses_by_direction_mₑ": {"in the ab plane": 0.46, "along c": 0.39}, "electron_density_of_states_mass_mₑ": 0.43, "effective_density_of_conduction_states_at_300_K_per_cm3": 7.1e+18, "distance_to_the_next_conduction_band_of_its_spin_eV": 1.7, "hole_mass_mₑ": 1.1, "hole_masses_by_direction_mₑ": {"in the ab plane": 0.76, "along c": "over 50"}, "hole_density_of_states_mass_mₑ": 2.5, "effective_density_of_valence_states_at_300_K_per_cm3": 9.9e+19, "distance_to_the_next_valence_band_of_its_spin_eV": 0.63}, "structure": {"cell": {"a": 5.651, "c": 8.146}, "sites": [["Sr", "4d", 0, 0.5, 0.25], ["Mn", "2a", 0, 0, 0], ["Te", "2b", 0, 0, 0.5], ["O", "4e", 0, 0, 0.2627], ["O", "8h", 0.2168, 0.3093, 0]], "relaxed_in": "r²SCAN+U (U = 1.7 eV on Mn)", "starting_structure": "a calculated one from the Open Quantum Materials Database"}, "ground_state": {"method": "r²SCAN+U", "program": "dft", "energy_above_hull_meV_per_atom": 0, "magnetic_order": "antiferromagnetic"}, "notes_on_the_results": {"notes": ["Holes: 0.76 mₑ in the ab plane and 31000 along c, with a harmonic mean of 1.15. Their density-of-states mass, with all bands and valleys, is 2.49 mₑ. At the edge's own wavevector, the next band of its spin lies 0.91 eV lower. Among the states within 0.1 eV of the edge, that vertical distance falls to about 0.63 eV.", "The magnetic cell is twice as large as the crystal's primitive cell. That folds the bands, so the next band can be the same one, brought from another wavevector."]}, "run_times": {"this_property": ["r²SCAN+U single point with band energies, 7 runs (20 atoms, 150 k-points, spin-polarised): from 8 s (bands at 1 k-point) to 32 s (bands at 320 k-points) on 16 vCPUs, summing to 2.4 min.", "BoltzTraP2, band interpolation and Boltzmann transport (20 atoms, 4 bands, 272 irreducible k-points): 10 s on 4 vCPUs (AMD EPYC).", "Together these used 39 vCPU-minutes."]}}